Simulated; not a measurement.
{"formula": "KNaTiO3", "space_group": "C2/c", "property": "quasiparticle band gap", "method": {"name": "G₀W₀ from r²SCAN, without phonons or spin–orbit coupling", "program": "dft", "known_error": "In our tests on 47 oxides of early transition metals, G₀W₀ from r²SCAN was nearly always too wide: by 0.3 eV on average against ten band gaps, and by 1.2 against 37 edges of absorption. With Ti, V or Cr that is probably partly because our basis is incomplete."}, "notes": ["Excitons absorb light below this gap: by some tens of meV in a covalent semiconductor, by up to several tenths of an eV in an oxide, and by 1 to 4 eV where molecular ions or separate groups, such as NO₂⁻ or VO₄³⁻, hold them.", "The DFT code gives the quasiparticle levels, and our own scripts extrapolate them in plane waves and k-points and interpolate them onto a denser mesh of k-points.", "Coordinates of k are in the reciprocal axes of the conventional cell."], "values": {"band_gap_eV": 6.43, "gap_type": "indirect, but nearly direct", "valence_top_at": "zone-boundary point k = (0, 1, 0)", "conduction_bottom_at": "Γ", "least_direct_gap_eV": 6.46, "least_direct_gap_at": "Γ", "numerical_error_eV": 0.06, "quasiparticle_weight_at_valence_top": 0.76, "quasiparticle_weight_at_conduction_bottom": 0.76, "gap_between_the_same_states_in_r²SCAN_eV": 4.14, "gap_between_the_same_states_with_bare_exchange_eV": 16.7}, "structure": {"cell": {"a": 5.763, "b": 10.953, "c": 5.457, "beta": 97.42}, "sites": [["K", "4e", 0, 0.237, 0.25], ["Na", "4e", 0, 0.9227, 0.25], ["Ti", "4e", 0, 0.5532, 0.25], ["O", "4e", 0, 0.7142, 0.25], ["O", "8f", 0.215, 0.4755, 0.4959]], "relaxed_in": "r²SCAN", "starting_structure": "a calculated one from the Materials Project"}, "ground_state": {"method": "r²SCAN", "program": "dft", "energy_above_hull_meV_per_atom": 0, "band_gap_eV": 4.14, "magnetic_order": "none"}, "notes_on_the_results": {"notes": ["Other k-points, in another valley or along a flat band, lie so near an edge in energy that whether the gap is direct is too close to tell. Taken at face value, the valence band is 0.02 eV lower at Γ than at the zone-boundary point k = (0, 1, 0), and the conduction band is 0.02 eV higher at a point near k = (0, 0.5, 0) than at Γ.", "On 48 k-points, with the screening and the empty bands cut off at 100 eV, G₀W₀'s gap is an unconverged 6.27 eV. Extrapolating the mesh, from 24 and 48 points, changes that by 0.00 eV. Extrapolating the basis, by runs with harder PAW files and cutoffs of up to 260 eV on a coarser mesh, and by a remainder that is fitted to higher cutoffs in small cells, changes it by +0.16 eV. The numerical error is about ±0.06 eV, mostly from the basis."]}, "run_times": {"this_property": ["G₀W₀@r²SCAN quasiparticle energies with their ground state, 5 runs (12 atoms): from 7 s (3 k-points, 436 bands, 100 eV screening cutoff) to 35 s (3 k-points, 1,674 bands, 260 eV screening cutoff) on 4 vCPUs (AMD EPYC), summing to 92 s.", "G₀W₀@r²SCAN quasiparticle energies with their ground state (12 atoms, 48 k-points, 436 bands, 100 eV screening cutoff): 27 s on 16 vCPUs (AMD EPYC).", "r²SCAN single point with band energies (12 atoms, 64 k-points, bands at 20 k-points): 8 s on 4 vCPUs (AMD EPYC).", "Together these used 14 vCPU-minutes."]}}